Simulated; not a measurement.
{"formula": "Ba2ZnZrS5", "space_group": "Cmc2_1", "property": "Bader charges", "method": {"name": "r²SCAN+rVV10, with Bader's analysis of the density", "program": "our DFT code", "known_error": "In our tests on over 100 crystals, our DFT code's and VASP's mean charges of an element differed by 0.01 e in the median, and by about 0.3 e at most, in perchlorates, where our DFT code's match a calculation with all the electrons."}, "notes": ["Sites are numbered by element in the order of the structure's list, and are given only where an element's atoms differ by 0.05 e or more.", "A Bader charge is not an oxidation state: in a salt it's usually smaller, and in an alloy it also counts how the atoms share the space.", "Our own script averages the atoms' charges, and gives any maximum of the density on a bond between two like atoms of a non-metal or metalloid to those atoms.", "The remaining notes are on the crystal's structure and ground state.", "The gap in r²SCAN+rVV10 is typically 20 to 30% too narrow, by our tests."], "structure": {"cell": {"a": 3.963, "b": 17.829, "c": 12.6}, "sites": [["Ba", "4a", 0, 0.1123, 0], ["Ba", "4a", 0, 0.1271, 0.3777], ["Zn", "4a", 0, 0.4436, 0.2421], ["Zr", "4a", 0, 0.2084, 0.6739], ["S", "4a", 0, 0.0606, 0.6435], ["S", "4a", 0, 0.2885, 0.0398], ["S", "4a", 0, 0.307, 0.3119], ["S", "4a", 0, 0.3465, 0.6854], ["S", "4a", 0, 0.4991, 0.4026]], "relaxed_in": "r²SCAN+rVV10", "starting_structure": "a calculated one from the Alexandria database"}, "values": {"mean_charges_e": {"Ba": 1.48, "Zn": 0.91, "Zr": 2.21, "S": -1.22}, "charges_of_unlike_sites_e": {"S1": -1.1, "S2": -1.25, "S3": -1.25, "S4": -1.26, "S5": -1.22}, "mean_basin_volumes_Å3": {"Ba": 25.4, "Zn": 13.4, "Zr": 12.8, "S": 29.1}}, "ground_state": {"method": "r²SCAN+rVV10", "program": "our DFT code", "energy_above_hull_meV_per_atom": 24, "magnetic_order": "none"}, "run_times": {"this_property": ["Our DFT code, r²SCAN+rVV10 single point with Bader charges (18 atoms, 120 k-points): 20 s on 16 vCPUs (AMD EPYC)."]}}